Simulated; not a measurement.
{"formula": "Ag3ZnGa12", "space_group": "P4/mmm", "property": "optical response and colour of a metal", "method": {"name": "r²SCAN", "program": "dft", "known_error": "In our tests on 21 metals, its reflectance near 633 nm missed the measured one by 4 percentage points in the median, but by 19 to 28 in copper, TiN and AuAl₂, and in an earlier test by 38 in VN."}, "notes": ["The spectrum is that of independent particles, without local fields or spin–orbit coupling. The free electrons' damping isn't calculated, but taken as 0.1 eV. The transitions between bands are smeared by 0.1 eV, and their lifetimes, which would smooth peaks and dips, are left out.", "A reflectance is a flat surface's at normal incidence, and the colour is that of its mirror reflection in daylight. They and ε are means over polarisations. The film is free-standing and has that mean ε, and the sunlight is AM1.5G. The sphere is far smaller than the wavelength, and a value for a range is a mean over photon energy.", "The lowest plasmon is taken as the first energy at which ε₁ rises through zero with an ε₂ under 2, or under 5 if that zero is sharp. The strongest peak of energy loss can lie far higher. Over 8 eV ε₁ often grazes zero, so the plasmon can be many eV wide, and another zero could have counted. Its energy hasn't been tested against measurement."], "values": {"unscreened_plasma_energy_of_free_electrons_eV": 9.33, "least_unscreened_plasma_energy_over_polarisations_eV": 8.95, "polarisation_of_plasmon_and_onset": "none, as they are those of the mean ε", "lowest_plasmon_eV": 13.65, "interband_onset_eV": null, "reflectance_percent": {"450 nm": 88, "550 nm": 88, "633 nm": 88, "650 nm": 88}, "permittivity_at_633_nm": {"ε1": -46, "ε2": 24}, "interband_ε2": {"0.5 eV": 98, "0.75 eV": 52, "1 eV": 55, "1.25 eV": 52, "1.5 eV": 43, "2 eV": 22, "3 eV": 6.7, "5 eV": 2.1}, "plasmonic_quality_−ε1/ε2_at_633_nm": 1.9, "colour_CIELAB": {"L*": 95, "a*": 0, "b*": 0, "C*": 0}, "sunlight_absorbed_by_an_opaque_piece_percent": 12, "daylight_through_a_10_nm_film_percent": 10, "width_of_hyperbolic_range_eV": 0.0, "absorption_of_a_small_sphere_in_water_um2_per_um3": {"400 to 700 nm": 3.8, "700 to 1350 nm": 1.2}, "mean_interband_ε2_from_800_to_2500_nm": 55}, "structure": {"cell": {"a": 4.126, "c": 16.389}, "sites": [["Ag", "1a", 0, 0, 0], ["Ag", "2g", 0, 0, 0.2546], ["Zn", "1b", 0, 0, 0.5], ["Ga", "1c", 0.5, 0.5, 0], ["Ga", "1d", 0.5, 0.5, 0.5], ["Ga", "2h", 0.5, 0.5, 0.2499], ["Ga", "4i", 0, 0.5, 0.1265], ["Ga", "4i", 0, 0.5, 0.3775]], "relaxed_in": "r²SCAN", "starting_structure": "a calculated one from the Alexandria database"}, "ground_state": {"method": "r²SCAN", "program": "dft", "energy_above_hull_meV_per_atom": 149, "magnetic_order": "none"}, "notes_on_the_results": {"notes": ["The free electrons' plasma energy is 9.33 eV (9.5 across c and 9.0 along c). With the transitions between bands, the lowest plasmon lies at 13.65 eV, where the mean ε₁ rises through zero and ε₂, with the free electrons' part, is 0.31.", "The mean ε₂ of the transitions between bands is already over 1 at 0.3 eV, the lowest energy that is looked at, so no onset is given. A clear window, in which it stays under 1 just above the plasmon, is looked for only where the plasmon lies under 5 eV.", "The absorption of a small sphere of it in water has no strong, clear peak between 0.5 and 5 eV, but rises to 84 μm² per μm³ by 5 eV. The sphere's plasmon needs ε₁ near −3.5 and a small ε₂."]}, "run_times": {"this_property": ["r²SCAN single point with independent-particle optics (16 atoms, 256 k-points, 128-point k-mesh for the optics, 201 bands, k·p interpolation between the k-points): 6.4 min on 4 vCPUs (Intel Xeon)."]}}